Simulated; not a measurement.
{"material": "amorphous SiO₂/largely crystalline HfO₂ with an oxide layer of 75% Ag and 25% Mg", "family": "dipole layers between amorphous silica and largely crystalline hafnia", "design": {"dopant": "Mg", "codopant": "Ag", "share": 75}, "added_cations_1e14_per_cm2": {"Ag": 5.44, "Mg": 1.81}, "method": "Learned potentials made this structure. NEP89 quenched the two films, and PET-MAD relaxed them, and then, with every mass set to 25 u, melted the middle of the stack at 5000 K, held it at 3200 K for 4.5 ps, cooled it to 1400 K in 9 ps and then to 100 K, and relaxed it. r²SCAN at 500 eV (PAW, Γ point, dipole correction) then relaxed it for up to 12 steps, towards 0.12 eV/Å. Atoms tagged 0 stayed where the potentials put them, and those tagged 2 moved as one body. The undoped stacks' and crystalline oxides' values were calculated beforehand in the DFT code, with the same PAW files. A threshold shift is the vacuum step of a blank, which is the same stack with a layer of HfO₂, less this stack's.", "check_against_measurements": "This method missed its check: for six elements, differences between mean shifts were 0.32 V off, where 0.25 was allowed and predicting no change gives 0.44. That supports a large change's direction, and not its size. The other quantities are unchecked. No measured shift was compared for Ag.", "limits": "There is no silicon channel, gate metal or fixed charge, and the layer was put at the interface by hand. The potentials have no explicit long-range electrostatics. PET-MAD's energies favour large dipoles more than r²SCAN's do, so it probably exaggerates differences between layers. The slab's free faces can set its gap. The melt's height is fixed by an assumed volume for each oxide, which the added thickness mostly repeats.", "note": "This is one small glass. Its step scatters from glass to glass by 0.6 to 1.2 V, depending on the layer, so only the mean of many is a prediction. A state's shares are as the DFT code divides it among the atoms, and another division would give other shares.", "zero_of_the_shifts": "The blank only adds HfO₂ to HfO₂, which should shift nothing, yet its vacuum step lies 0.26 ± 0.05 V from that of the stack with no layer, for an unknown cause. So the zero of these shifts is unsure by about that much, and those from the blank were mostly more negative than the measured ones.", "threshold_shift_of_all_cells_V": {"mean": -0.831, "standard_error": 0.078, "cells": 123, "mean_from_the_stack_with_no_layer": -0.569}, "r2SCAN": {"vacuum_step_hafnia_less_silica_eV": 0.118, "slab_gap_eV": 2.412, "highest_filled_state_shares": {"O": 0.77, "Si": 0.0, "Hf": 0.03, "Ag": 0.19, "Mg": 0.0}, "lowest_empty_state_shares": {"O": 0.44, "Si": 0.05, "Hf": 0.04, "Ag": 0.46, "Mg": 0.01}, "threshold_shift_V": -1.457, "largest_force_left_eV_per_angstrom": 0.112, "dopants": {"Ag": {"effective_coordination_number": 3.05, "oxygen_bond_angstrom": 2.321, "share_of_its_oxygens_on_Si": 0.4, "share_of_its_oxygens_on_Hf": 0.73}, "Mg": {"effective_coordination_number": 4.34, "oxygen_bond_angstrom": 1.981, "share_of_its_oxygens_on_Si": 0.44, "share_of_its_oxygens_on_Hf": 0.67}}, "Si_O_Si_bridges": 43, "oxygens_on_one_Si": 9, "O_O_bonds": 0}, "structure_from_the_learned_potentials": {"cell_angstrom": [10.5, 10.5, 29.0], "elements": "O Si O O O O Si O O O Si O O O Si O O Si O Si O Si O O O Si O Si Si O Si Si O O O O Si O O O O O Si O O O O O Si Si Si Si O O O O O O O O Si O O Si Si Si O O Si O Si O Hf O O O Hf Hf Hf O O O Hf Hf O O O Hf Hf O O Hf O O O O Hf O O Hf Hf Hf O O O O O O Hf O Hf O O O O O Hf O Hf Hf O Hf O Hf O O O O O O Hf O Hf O O O O O Hf Hf O O O O Ag Ag O O Mg O Mg Ag O Ag Ag Ag O", "tags": "1010111101100101101110101000101111011100001000010010101001000001011011002222222111221221121211111221122211222111212121212121212122112212121112111111111111111", "positions_angstrom": [[5.097, 2.722, 15.034], [9.276, 6.598, 9.198], [1.196, 10.058, 10.482], [2.996, 5.014, 5.481], [7.48, 2.363, 11.441], [9.641, 9.455, 12.341], [8.482, 1.625, 14.787], [4.257, 8.976, 14.853], [1.563, 6.036, 7.212], [8.931, 6.399, 10.761], [0.871, 1.388, 16.062], [9.256, 2.443, 7.766], [2.486, 1.594, 9.206], [0.852, 0.914, 12.671], [8.118, 1.306, 7.655], [9.521, 0.98, 10.659], [4.826, 3.905, 12.589], [5.619, 5.34, 8.752], [3.226, 0.786, 11.556], [2.644, 0.265, 10.131], [8.616, 3.033, 13.833], [3.418, 9.474, 7.735], [2.218, 0.665, 15.625], [8.483, 7.932, 8.68], [1.045, 2.965, 16.432], [4.455, 5.193, 6.184], [5.246, 6.572, 5.822], [1.819, 4.564, 6.548], [8.017, 9.707, 12.756], [4.248, 5.209, 7.842], [2.219, 1.759, 12.387], [0.698, 3.889, 10.651], [7.97, 0.524, 13.714], [9.633, 4.012, 11.588], [0.328, 7.123, 9.144], [5.249, 6.526, 12.745], [0.053, 0.055, 11.534], [0.916, 5.44, 11.09], [0.644, 3.569, 9.053], [4.739, 2.2, 7.898], [10.146, 8.079, 6.77], [4.772, 8.794, 7.159], [9.977, 5.771, 11.82], [6.522, 4.073, 8.233], [7.016, 1.912, 6.621], [3.622, 9.763, 9.338], [6.17, 6.789, 8.28], [7.335, 10.218, 11.335], [5.922, 2.996, 7.142], [5.887, 7.631, 6.907], [7.875, 1.047, 10.579], [8.675, 8.676, 7.254], [7.438, 1.83, 15.956], [8.685, 10.321, 7.303], [2.973, 2.371, 13.626], [0.257, 4.085, 6.445], [2.465, 3.141, 7.07], [9.967, 6.29, 13.293], [2.119, 8.528, 7.588], [7.323, 1.287, 9.069], [10.026, 3.853, 7.899], [3.101, 0.407, 7.002], [5.366, 3.873, 5.882], [5.639, 5.207, 12.005], [0.922, 7.451, 7.651], [8.153, 3.489, 12.341], [7.25, 4.804, 12.344], [9.201, 5.213, 8.299], [4.105, 3.528, 14.007], [5.477, 5.246, 10.357], [3.167, 1.871, 7.75], [7.318, 8.254, 6.416], [9.839, 2.443, 21.989], [8.484, 9.447, 23.45], [3.234, 5.943, 23.46], [8.484, 5.942, 23.451], [9.852, 5.942, 21.983], [7.183, 4.19, 23.089], [9.852, 9.444, 21.981], [6.301, 4.215, 17.677], [2.04, 2.165, 19.526], [6.342, 6.936, 15.925], [1.937, 7.692, 23.09], [7.189, 7.693, 23.081], [4.262, 6.031, 19.806], [8.426, 0.707, 21.499], [6.034, 2.445, 23.518], [0.258, 9.274, 17.964], [0.202, 5.993, 18.083], [3.176, 4.185, 21.508], [9.392, 4.224, 17.905], [1.929, 0.695, 23.097], [9.537, 5.983, 19.888], [4.302, 9.527, 19.953], [0.943, 5.73, 16.262], [9.773, 9.445, 19.845], [8.254, 7.669, 19.46], [0.782, 2.443, 23.519], [5.705, 4.191, 21.705], [5.683, 2.342, 17.032], [3.435, 4.089, 19.233], [4.6, 5.943, 21.987], [0.456, 4.19, 21.706], [6.044, 5.948, 23.509], [3.757, 2.865, 17.602], [9.461, 2.374, 19.799], [3.188, 7.695, 21.505], [5.704, 0.697, 21.705], [4.588, 2.444, 21.996], [8.82, 10.147, 17.557], [3.571, 0.844, 19.252], [4.236, 7.962, 17.607], [6.045, 9.442, 23.511], [2.307, 9.816, 18.456], [5.715, 7.695, 21.693], [1.307, 8.777, 16.256], [7.182, 0.696, 23.088], [7.113, 2.09, 18.721], [4.599, 9.445, 21.989], [3.274, 9.606, 16.464], [3.225, 2.446, 23.478], [3.24, 7.908, 19.359], [8.426, 4.184, 21.501], [7.872, 4.04, 19.137], [0.792, 5.947, 23.513], [1.487, 4.536, 18.8], [3.233, 9.446, 23.461], [4.615, 2.494, 19.931], [0.456, 0.697, 21.706], [3.175, 0.707, 21.51], [5.476, 6.206, 17.605], [9.435, 7.592, 17.755], [1.931, 4.19, 23.096], [8.476, 2.445, 23.468], [7.012, 6.148, 19.039], [0.466, 7.694, 21.696], [7.081, 9.299, 19.51], [8.439, 7.695, 21.496], [8.163, 0.41, 19.287], [0.461, 2.758, 18.532], [3.337, 4.728, 14.7], [0.792, 9.44, 23.512], [3.741, 5.314, 17.513], [1.345, 7.495, 18.832], [8.24, 6.572, 14.755], [4.989, 0.526, 14.398], [0.446, 0.9, 17.587], [10.027, 1.255, 15.142], [2.497, 4.318, 16.392], [4.643, 0.465, 17.438], [5.624, 7.734, 14.158], [2.61, 6.878, 14.958], [1.693, 2.951, 11.41], [10.026, 4.468, 15.148], [0.182, 8.209, 14.475], [7.402, 8.809, 16.581], [7.331, 8.51, 13.504]]}, "structure_after_r2SCAN": {"cell_angstrom": [10.5, 10.5, 29.0], "elements": "O Si O O O O Si O O O Si O O O Si O O Si O Si O Si O O O Si O Si Si O Si Si O O O O Si O O O O O Si O O O O O Si Si Si Si O O O O O O O O Si O O Si Si Si O O Si O Si O Hf O O O Hf Hf Hf O O O Hf Hf O O O Hf Hf O O Hf O O O O Hf O O Hf Hf Hf O O O O O O Hf O Hf O O O O O Hf O Hf Hf O Hf O Hf O O O O O O Hf O Hf O O O O O Hf Hf O O O O Ag Ag O O Mg O Mg Ag O Ag Ag Ag O", "tags": "1010111101100101101110101000101111011100001000010010101001000001011011002222222111221221121211111221122211222111212121212121212122112212121112111111111111111", "positions_angstrom": [[5.181, 2.692, 14.908], [9.276, 6.598, 9.198], [1.177, 10.058, 10.409], [2.996, 5.014, 5.481], [7.422, 2.332, 11.417], [9.647, 9.39, 12.194], [8.488, 1.527, 14.703], [4.35, 8.995, 14.723], [1.563, 6.036, 7.212], [8.899, 6.384, 10.744], [0.907, 1.349, 15.908], [9.256, 2.443, 7.766], [2.486, 1.594, 9.206], [0.844, 0.876, 12.626], [8.118, 1.306, 7.655], [9.509, 1.002, 10.641], [4.838, 3.832, 12.484], [5.619, 5.34, 8.752], [3.218, 0.756, 11.542], [2.633, 0.257, 10.121], [8.586, 2.95, 13.774], [3.418, 9.474, 7.735], [2.247, 0.628, 15.456], [8.483, 7.932, 8.68], [1.058, 2.932, 16.249], [4.455, 5.193, 6.184], [5.246, 6.572, 5.822], [1.819, 4.564, 6.548], [8.056, 9.616, 12.651], [4.248, 5.209, 7.842], [2.21, 1.725, 12.374], [0.678, 3.861, 10.655], [7.994, 0.421, 13.629], [9.59, 3.969, 11.538], [0.328, 7.123, 9.144], [5.201, 6.47, 12.725], [0.044, 0.037, 11.48], [0.872, 5.413, 11.083], [0.644, 3.569, 9.053], [4.739, 2.2, 7.898], [10.146, 8.079, 6.77], [4.772, 8.794, 7.159], [9.924, 5.721, 11.799], [6.522, 4.073, 8.233], [7.016, 1.912, 6.621], [3.622, 9.763, 9.338], [6.17, 6.789, 8.28], [7.328, 10.171, 11.265], [5.922, 2.996, 7.142], [5.887, 7.631, 6.907], [7.864, 1.025, 10.574], [8.675, 8.676, 7.254], [7.43, 1.722, 15.859], [8.685, 10.321, 7.303], [2.974, 2.352, 13.59], [0.257, 4.085, 6.445], [2.465, 3.141, 7.07], [9.892, 6.177, 13.284], [2.119, 8.528, 7.588], [7.323, 1.287, 9.069], [10.026, 3.853, 7.899], [3.101, 0.407, 7.002], [5.366, 3.873, 5.882], [5.632, 5.168, 11.982], [0.922, 7.451, 7.651], [8.117, 3.446, 12.311], [7.244, 4.78, 12.314], [9.201, 5.213, 8.299], [4.145, 3.473, 13.921], [5.475, 5.253, 10.34], [3.167, 1.871, 7.75], [7.318, 8.254, 6.416], [9.906, 2.42, 21.795], [8.551, 9.423, 23.256], [3.3, 5.919, 23.265], [8.551, 5.919, 23.257], [9.919, 5.918, 21.788], [7.249, 4.167, 22.894], [9.918, 9.421, 21.786], [6.314, 4.206, 17.568], [2.091, 2.179, 19.367], [6.356, 6.943, 15.833], [2.004, 7.669, 22.895], [7.256, 7.67, 22.886], [4.327, 6.021, 19.609], [8.492, 0.683, 21.305], [6.101, 2.422, 23.323], [0.306, 9.258, 17.798], [0.248, 5.986, 17.902], [3.242, 4.162, 21.314], [9.425, 4.202, 17.713], [1.996, 0.671, 22.902], [9.584, 5.934, 19.688], [4.364, 9.489, 19.768], [0.978, 5.708, 16.081], [9.829, 9.421, 19.661], [8.302, 7.654, 19.279], [0.848, 2.42, 23.325], [5.771, 4.167, 21.51], [5.693, 2.338, 16.948], [3.472, 4.068, 19.045], [4.666, 5.92, 21.793], [0.523, 4.167, 21.512], [6.111, 5.925, 23.315], [3.759, 2.896, 17.375], [9.52, 2.363, 19.619], [3.255, 7.672, 21.311], [5.77, 0.674, 21.51], [4.654, 2.421, 21.802], [8.892, 10.168, 17.385], [3.584, 0.797, 19.135], [4.256, 7.959, 17.433], [6.112, 9.418, 23.316], [2.346, 9.792, 18.327], [5.781, 7.671, 21.499], [1.402, 8.744, 16.137], [7.249, 0.672, 22.894], [7.165, 2.086, 18.581], [4.666, 9.421, 21.794], [3.341, 9.61, 16.322], [3.292, 2.422, 23.283], [3.266, 7.895, 19.187], [8.493, 4.161, 21.306], [7.94, 4.05, 18.994], [0.859, 5.923, 23.319], [1.537, 4.518, 18.574], [3.3, 9.423, 23.267], [4.667, 2.461, 19.705], [0.522, 0.674, 21.511], [3.241, 0.683, 21.316], [5.505, 6.187, 17.505], [9.467, 7.582, 17.564], [1.998, 4.167, 22.901], [8.543, 2.422, 23.274], [7.073, 6.124, 18.905], [0.533, 7.67, 21.502], [7.142, 9.278, 19.304], [8.506, 7.672, 21.301], [8.214, 0.406, 19.117], [0.513, 2.736, 18.362], [3.392, 4.691, 14.585], [0.858, 9.417, 23.318], [3.767, 5.336, 17.332], [1.374, 7.472, 18.668], [8.241, 6.514, 14.789], [5.205, 0.499, 14.333], [0.529, 0.874, 17.445], [10.037, 1.192, 15.036], [2.506, 4.29, 16.253], [4.666, 0.464, 17.317], [5.69, 7.717, 14.056], [3.035, 6.848, 14.965], [1.678, 2.929, 11.406], [9.93, 4.354, 15.16], [0.402, 7.68, 14.584], [7.383, 8.897, 16.42], [7.375, 8.398, 13.359]]}, "run_times": ["melt and quench of 2 cells with the learned potential PET-MAD, 64 runs (157 atoms): 2,581 to 6,597 s each on 4 vCPUs (AMD EPYC, Intel Xeon).", "r²SCAN relaxation, 125 runs (157 atoms): 120 to 1,118 s each on 16 vCPUs (AMD EPYC, Intel Xeon).", "HSE06 single point, 4 runs (157 atoms): 373 to 488 s each on 16 vCPUs (AMD EPYC)."]}